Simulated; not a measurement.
{"formula": "Mo3S4", "space_group": "R-3", "property": "relaxed structure and formation energy", "method": {"name": "r²SCAN", "program": "dft", "known_error": "On compounds other than oxides and halides in our tests, it missed measured formation enthalpies by 0.06 eV per atom and volumes by 1.6% on average. Its competing phases and elements may have used one too. Put on one zero, their energies agreed within 0.13 meV per atom in nine of ten, but about one magnetic run in fifty ended in another state."}, "notes": ["A learned potential took the relaxation's first steps, and DFT finished it. No distortion of lower symmetry was looked for, except any that an order of spins or orbitals brings, so the crystal may be unstable against one.", "The hull is built from a list of measured and predicted phases of these elements, in the same method. Most of those were relaxed by a learned potential and then loosely by DFT, which in a few left the potential's cell as it was.", "In our tests the cohesive energies of 22 transition metals missed by 0.4 eV per atom on average, and a compound carries its elements' errors in proportion.", "The states at the Fermi level are averaged over about 0.1 eV.", "A label such as S1 counts that element's sites, in the structure's order.", "The formation energy is relative to bcc Mo and orthorhombic S₈."], "structure": {"cell": {"a": 9.243, "c": 10.955}, "sites": [["Mo", "18f", 0.0137, 0.1743, 0.3896], ["S", "6c", 0, 0, 0.2206], ["S", "18f", 0.019, 0.3785, 0.2476]], "relaxed_in": "r²SCAN", "before_relaxation": {"source": "a measured one from the Crystallography Open Database", "space_group": "R-3", "cell": {"a": 9.2, "c": 10.88}, "sites": [["Mo", "18f", 0.0159, 0.1767, 0.3896], ["S", "6c", 0, 0, 0.2171], ["S", "18f", 0.015, 0.38, 0.2482]]}}, "values": {"formation_energy_eV_per_atom": -0.787, "energy_above_hull_meV_per_atom": 51, "cohesive_energy_eV_per_atom": 4.89, "band_gap_eV": 0.0, "states_at_fermi_level_per_eV_per_atom": 0.58, "unenhanced_sommerfeld_coefficient_mJ_per_K2_per_mol_of_atoms": 1.36, "density_g_per_cm3": 5.11, "volume_Å3_per_atom": 19.3, "magnetic_order": "none", "dimensions_of_bonding": 3, "is_polar": false, "nearest_neighbours_Å": {"Mo–S": 2.42}, "neighbours": {"Mo": "5 S at 2.42 to 2.45 Å and 5 Mo (2 at 2.69, 2 at 2.87 and 1 at 3.14 Å)", "S1": "3 Mo at 2.42 Å", "S2": "4 Mo (1 at 2.43, 2 at 2.44 and 1 at 2.45 Å)"}, "lowest_mixture_of_other_formulas": [{"formula": "MoS2", "space_group": "P6_3/mmc", "share_of_atoms": 0.857, "formation_energy_eV_per_atom": -0.977, "structure_is_from": "the Materials Project"}, {"formula": "Mo", "share_of_atoms": 0.143}], "energy_above_that_mixture_meV_per_atom": 51}, "measured": ["Measured at an unlisted temperature: a = 9.200 Å and c = 10.880 Å (Potel et al., Revue de Chimie Minerale 21, 509, 1984; COD 1539033). The relaxed volume is 1.6% larger. In the measured cell, the relaxed fractional coordinates put every atom within 0.05 Å of its measured place.", "Measured: Sommerfeld coefficient 2 mJ/(K²·mol of atoms) (Chevrel, heat capacity).", "Measured: band gap 0 eV (Mo6PbS8 type, a metal, no gap).", "Measured: density 5.2 g/cm³ (X-ray density from lattice parameters).", "Measured: volume 18.99 Å³/atom (diffraction)."], "notes_on_the_results": {"notes": ["Through its 5 S, Mo shares edges with 5 Mo, and corners with 4 Mo (Mo–S–Mo 125 to 137°).", "Another structure of this formula, a measured one (COD 4335444) in space group P-1, lies 24 meV per atom above the crystal.", "The relaxed crystal is itself among the listed phases, one from the Materials Project, and the Materials Project or the COD lists a sample in its space group.", "No lower state came from starting with parallel or opposed spins."]}, "run_times": {"relaxation_and_ground_state": ["r²SCAN single point, 2 runs (14 atoms): 11 s (54 k-points, spin-polarised) and 12 s (128 k-points, light settings) on 4 vCPUs.", "r²SCAN single point, 9 runs: from 4 s to 13 s (both of those: 14 atoms, 128 k-points, spin-polarised, light settings) on 16 vCPUs (AMD EPYC), summing to 61 s.", "r²SCAN relaxation (14 atoms, 160 k-points, 7 steps): 12 s on 16 vCPUs (Intel Xeon).", "r²SCAN single point with band energies (14 atoms, 196 k-points, bands at 148 k-points): 8 s on 16 vCPUs (AMD EPYC).", "Together these used 23 vCPU-minutes."]}}